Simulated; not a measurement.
{"formula": "GeSi3", "space_group": "P-4m2", "property": "a dopant's or impurity's charge states, levels and formation energy", "of": {"defect": "Gd on Ge's site"}, "series": ["Guests on Ge's site in GeSi3 (P-4m2)", "Gd on Ge's site in different crystals"], "results": {"r²SCAN": {"method": {"name": "r²SCAN supercell at one k-point, searched from several starting structures in PBEsol, corrected for its size, and set against HSE06's band edges, with the energies of the states that are stable or nearly so from a larger supercell of 96 atoms at four k-points, with the 4f electrons of Gd held in the core, as many as Gd³⁺ has", "program": "VASP 6.6.1 for the supercells and the alignment of the band edges, and our DFT code for the host's permittivities, gap in HSE06 and competing phases, with our own scripts for the search, the relaxations and the size correction", "known_error": "As it's run here, 23 levels of single acceptors were 0.20 eV from measured ones on average, or 48% of their mean depth, and mostly too deep. It gave no value for 1 more, which may be the harder ones. For impurities of all sorts it missed our pass mark in Ge, since it lacked over a fifth of the levels and it often mistook the change from one guest to another: 29 levels were 24% of the gap off on average, and mostly too high. The tests of the method as it's run here weren't blind: the calculation, and our rules for which values count, were refined after results on those cases had been seen, though nothing was fitted to them. With earlier builds and no larger supercell, a blind test missed our pass mark on 15 acceptors, whose depths were 0.20 eV from measured ones on average (75% of the mean depth), and mostly too large. Any level at which the 4f shell of Gd gains or loses an electron is missing, and so is any charge that needs one. Formation energies were checked only for 8 interstitial 3d metals in Si, and were 0.43 eV (16%) from measured ones on average, and mostly too low.", "formation_energies": "They are VASP's, all raised by 0.02 eV, which is our DFT code's difference from it on single points at a charge of −1, each with its own elements. That is because VASP's PAW files here are lighter."}, "values": {"host_band_gap_in_HSE06_eV": 0.92, "stable_charges": [1, -1], "further_charges_may_be_stable": true, "transition_levels": [{"charges": "+1/-1", "above_valence_band_eV": 0.37, "below_conduction_band_eV": 0.55}], "formation_energy_with_fermi_level_at_valence_band_top_eV": {"+1": 2.11, "0": 2.57, "-1": 2.85, "-2": 4.33}, "formation_energy_with_fermi_level_in_mid_gap_eV": 2.39, "growth_for_these_energies": {"chemical_potentials_from_elements_at_0_K_eV": {"Gd": 0.0, "Ge": 0.0}}}, "bader_charges": {"method": "Bader's partition of r²SCAN's density in our DFT code, on VASP's structures and spins, in units of e. They are usually much smaller than formal charges.", "doubt": "For this defect, or for many in silicon, our DFT code warned of the partition, or left some electrons in basins without a nucleus. So all these charges may be far off.", "by_the_cell's_charge": {"+1": {"guest": 1.46, "atom_that_it_replaces": -0.38, "nearest_neighbours": [{"element": "Si", "count": 5, "mean_charge": -0.16, "in_the_perfect_crystal": 0.14}]}, "−1": {"guest": 1.53, "atom_that_it_replaces": -0.38, "nearest_neighbours": [{"element": "Ge", "count": 1, "mean_charge": -0.57, "in_the_perfect_crystal": -0.38}, {"element": "Si", "count": 5, "mean_charge": -0.15, "in_the_perfect_crystal": 0.14}]}}}, "second_code": {"method": "Our DFT code repeated the stable states in r²SCAN as single points on VASP's structures and spins, with its own PAW files and its own energies of the elements. It then searched each for a lower electronic state, with the spin free and the atoms held. The structures, the band edges, any change in a larger supercell and any hydrogen-like estimate are taken from the first calculation, so those aren't checked.", "levels_above_valence_band": {"(+1/−1)": {"VASP_eV": 0.37, "dft_eV": 0.38, "difference_as_percent_of_the_gap": 0.8}}, "formation_energy_from_the_elements_in_mid_gap": {"VASP_eV": 2.37, "dft_eV": 2.39, "difference_as_percent": 0.8}, "search_by_charge": {"+1": "It found no state more than 0.05 eV lower.", "−1": "It found no state more than 0.05 eV lower."}}}, "HSE06": {"method": {"name": "HSE06 supercell at one k-point, with the atoms relaxed from where r²SCAN left them after a search in PBEsol, and corrected for its size, with r²SCAN's changes of energy in a larger supercell of 96 atoms at four k-points, with the 4f electrons of Gd held in the core, as many as Gd³⁺ has", "program": "Our DFT code, after the semilocal runs in VASP 6.6.1, with our own scripts for the search, the relaxations and the size correction", "known_error": "As it's run here, 22 levels of single acceptors were 0.12 eV from measured ones on average, or 29% of their mean depth. It gave no value for 2 more, which may be the harder ones. For impurities of all sorts it missed our pass mark in Ge, since it lacked over a fifth of the levels and it often mistook the change from one guest to another: 30 levels were 24% of the gap off on average, and mostly too high. The tests of the method as it's run here weren't blind: the calculation, and our rules for which values count, were refined after results on those cases had been seen, though nothing was fitted to them. Any level at which the 4f shell of Gd gains or loses an electron is missing, and so is any charge that needs one."}, "values": {"host_band_gap_eV": 0.91, "stable_charges": [1, 0, -1], "transition_levels": [{"charges": "+1/0", "above_valence_band_eV": 0.15, "below_conduction_band_eV": 0.76, "doubt": "One of its states may have a widely spread carrier, so it is less sure"}, {"charges": "0/-1", "above_valence_band_eV": 0.43, "below_conduction_band_eV": 0.49, "doubt": "Its hole may be widely spread, which in so small a cell makes it too deep"}]}}, "DD-RSH-CAM": {"method": {"name": "DD-RSH-CAM supercell at one k-point, with the atoms relaxed from where r²SCAN left them after a search in PBEsol, and corrected for its size, with r²SCAN's changes of energy in a larger supercell of 96 atoms at four k-points, with the 4f electrons of Gd held in the core, as many as Gd³⁺ has", "program": "Our DFT code, after the semilocal runs in VASP 6.6.1, with our own scripts for the search, the relaxations and the size correction", "known_error": "As it's run here, 20 levels of single acceptors were 0.53 eV from measured ones on average, or 122% of their mean depth, and mostly too deep. We count that as a miss. It gave no value for 4 more, which may be the harder ones. For impurities of all sorts it missed our pass mark in Ge, since it lacked over a fifth of the levels and it often mistook the change from one guest to another: 30 levels were 23% of the gap off on average, and mostly too high. The tests of the method as it's run here weren't blind: the calculation, and our rules for which values count, were refined after results on those cases had been seen, though nothing was fitted to them. Any level at which the 4f shell of Gd gains or loses an electron is missing, and so is any charge that needs one."}, "values": {"host_band_gap_eV": 0.86, "stable_charges": [1, 0, -1], "transition_levels": [{"charges": "+1/0", "above_valence_band_eV": 0.15, "below_conduction_band_eV": 0.72, "doubt": "One of its states may have a widely spread carrier, so it is less sure"}, {"charges": "0/-1", "above_valence_band_eV": 0.39, "below_conduction_band_eV": 0.47, "doubt": "Its hole may be widely spread, which in so small a cell makes it too deep"}]}}}, "agreement": "The functionals r²SCAN, HSE06 and DD-RSH-CAM agree that this defect can turn positive (a donor level) or negative (an acceptor level), but not on its charges: in r²SCAN it is stable at a charge of +1 and −1; in HSE06 and DD-RSH-CAM at +1, 0 and −1. A level counts here however deep it is, and needn't dope the crystal. Further charges may be stable in r²SCAN. Of the levels that can be compared, (0/−1) differs most: HSE06 and DD-RSH-CAM put it 47% and 45% of the way up their gaps, and differ by 2% of the gap. These results aren't independent: the hybrids start from r²SCAN's structures and spins, or from each other's, and try no other charge, and r²SCAN takes HSE06's band edges.", "formation_energy_from_the_elements_in_mid_gap": {"about": "The guest comes from its element at 0 K, and any atom that it replaces returns to its own, so no compound limits their chemical potentials. The Fermi level is in the middle of HSE06's gap, and each method has its own lowest charge there. The elements have r²SCAN's structures and magnetic orders in each method, but for weak moments and moves worth under 0.05 eV, and any change that r²SCAN found in a larger supercell is added in each. Unless it's noted otherwise, the r²SCAN and rev-vdW-DF2 values are VASP's, shifted by our DFT code's difference from it on single points in r²SCAN. The HSE06 value comes from the same code and supercells as its levels, with no dispersion forces. The rev-vdW-DF2 value comes from single points in VASP on r²SCAN's structures and spins, at each charge within 0.5 eV of the lowest in r²SCAN. HSE06's and rev-vdW-DF2's formation energies haven't been checked against measurements. The 4f electrons of Gd are held in the core, in the metal too, which may move all these values alike by some tenths of an eV.", "r²SCAN": {"program": "VASP, shifted towards our DFT code", "charge": -1, "energy_eV": 2.39}, "HSE06": {"program": "our DFT code", "charge": -1, "energy_eV": 2.4, "by_charge_with_fermi_level_at_valence_band_top_eV": {"+1": 2.28, "0": 2.43, "−1": 2.86}}, "rev-vdW-DF2": {"program": "VASP, shifted towards our DFT code", "charge": -1, "energy_eV": 2.16}, "agreement": {"on_the_sign": "they agree", "spread_eV": 0.24, "spread_as_percent_of_the_mean_size": 10}}, "explaining_quantities": {"about": "These are for the first supercell, and the charges that came out stable, except those whose energy is only an estimate. Each functional relaxes from the last one's structure, and stops once it's predicted to gain under 8 meV more (16 in r²SCAN, after its first step), so distances may be a few hundredths of an Å off its own minimum, or still the last one's. One k-point can split bonds that should be equal, by as much as 6% for a soft centre in a narrow gap, and so a splitting of that size doesn't show a real distortion. A guest's move off its site may be false too. Orbitals are Kohn–Sham ones at the supercell's one k-point, which misses the band edges, and count from that functional's own valence-band top with no correction for the cell's charge, so they aren't transition levels. The nearest atoms needn't all be bonded.", "host_band_edges_on_r²SCAN's_structure_with_the_mean_potentials_aligned": {"r²SCAN": {"valence_band_top_eV": 0.0, "conduction_band_bottom_eV": 0.57}, "HSE06": {"valence_band_top_eV": -0.23, "conduction_band_bottom_eV": 0.69}}, "host_static_permittivity_in_r²SCAN_principal_values": [12.4, 12.4, 12.4], "r²SCAN": {"moments_and_shares": "within VASP's atomic spheres", "nearest_atoms_of_the_replaced_atom_Å": {"Si": [2.39, 2.39, 2.4, 2.4]}, "by_charge": {"+1": {"nearest_atoms_Å": {"Si": [2.7, 2.74, 2.89, 2.93, 3.22, 3.34, 3.34]}, "guest_off_its_site_Å": 0.98, "largest_move_of_a_host_atom_Å": 0.89, "the_cell's_moment_μB": 0, "highest_filled_orbital": {"eV": -0.29, "percent_on_the_guest": 27}, "lowest_empty_orbital": {"eV": 0.46, "percent_on_the_guest": 19}}, "-1": {"nearest_atoms_Å": {"Si": [2.77, 2.79, 2.93, 2.93, 3.07, 3.4], "Ge": [3.31]}, "guest_off_its_site_Å": 0.99, "largest_move_of_a_host_atom_Å": 1.42, "the_cell's_moment_μB": 0, "highest_filled_orbital": {"eV": 0.02, "percent_on_the_guest": 15}, "lowest_empty_orbital": {"eV": 0.99, "percent_on_the_guest": 36}}}}, "HSE06": {"moments_and_shares": "Hirshfeld's and Voronoi's, in our DFT code", "nearest_atoms_of_the_replaced_atom_Å": {"Si": [2.39, 2.39, 2.4, 2.4]}, "by_charge": {"+1": {"nearest_atoms_Å": {"Si": [2.71, 2.73, 2.87, 2.89, 3.25, 3.34, 3.36]}, "guest_off_its_site_Å": 0.96, "largest_move_of_a_host_atom_Å": 0.87, "the_cell's_moment_μB": 0, "highest_filled_orbital": {"eV": -0.33, "percent_on_the_guest": 12}, "lowest_empty_orbital": {"eV": 0.79, "percent_on_the_guest": 6}}, "0": {"nearest_atoms_Å": {"Si": [2.75, 2.77, 2.85, 2.93, 3.11]}, "guest_off_its_site_Å": 0.94, "largest_move_of_a_host_atom_Å": 1.22, "the_cell's_moment_μB": 1, "moment_on_the_guest_μB": 0.08, "highest_filled_orbital": {"eV": -0.02, "percent_on_the_guest": 7}, "lowest_empty_orbital": {"eV": 0.61, "percent_on_the_guest": 7}}, "-1": {"nearest_atoms_Å": {"Si": [2.77, 2.79, 2.92, 2.93, 3.08, 3.39], "Ge": [3.3]}, "guest_off_its_site_Å": 0.99, "largest_move_of_a_host_atom_Å": 1.42, "the_cell's_moment_μB": 0, "highest_filled_orbital": {"eV": 0.05, "percent_on_the_guest": 6}, "lowest_empty_orbital": {"eV": 1.36, "percent_on_the_guest": 14}}}}, "DD-RSH-CAM": {"moments_and_shares": "Hirshfeld's and Voronoi's, in our DFT code", "nearest_atoms_of_the_replaced_atom_Å": {"Si": [2.39, 2.39, 2.4, 2.4]}, "by_charge": {"+1": {"nearest_atoms_Å": {"Si": [2.72, 2.74, 2.87, 2.89, 3.24, 3.33, 3.34]}, "guest_off_its_site_Å": 0.98, "largest_move_of_a_host_atom_Å": 0.89, "the_cell's_moment_μB": 0, "highest_filled_orbital": {"eV": -0.33, "percent_on_the_guest": 12}, "lowest_empty_orbital": {"eV": 0.8, "percent_on_the_guest": 6}}, "0": {"nearest_atoms_Å": {"Si": [2.76, 2.78, 2.85, 2.93, 3.09]}, "guest_off_its_site_Å": 0.96, "largest_move_of_a_host_atom_Å": 1.24, "the_cell's_moment_μB": 1, "moment_on_the_guest_μB": 0.08, "highest_filled_orbital": {"eV": -0.01, "percent_on_the_guest": 7}, "lowest_empty_orbital": {"eV": 0.58, "percent_on_the_guest": 7}}, "-1": {"nearest_atoms_Å": {"Si": [2.77, 2.79, 2.92, 2.93, 3.06, 3.39], "Ge": [3.3]}, "guest_off_its_site_Å": 1.0, "largest_move_of_a_host_atom_Å": 1.43, "the_cell's_moment_μB": 0, "highest_filled_orbital": {"eV": 0.02, "percent_on_the_guest": 6}, "lowest_empty_orbital": {"eV": 1.29, "percent_on_the_guest": 14}}}}}, "structure": {"host": {"relaxed_in": "r²SCAN", "relaxed_by": "our DFT code", "cell": {"a": 3.886, "c": 5.493}, "sites": [["Ge", "1a", 0, 0, 0], ["Si", "1c", 0.5, 0.5, 0.5], ["Si", "2g", 0, 0.5, 0.2549]], "starting_structure": "an ordered model of a disordered alloy, made by putting other elements into a structure from the Materials Project or the Crystallography Open Database and relaxing it with the learned potential PET-OMat"}, "defect_in_r²SCAN": {"supercell_vectors_Å": [[-3.886, -7.771, -5.493], [3.886, -7.771, 5.493], [-7.771, 3.886, 5.493]], "the_16_nearest_atoms_from_the_guest_by_charge_Å": {"+1": [["Si", -0.12, -2.62, 0.63], ["Si", -0.11, 2.6, 0.84], ["Si", 1.7, -0.11, -2.33], ["Si", -1.89, -0.12, -2.23], ["Si", 1.9, 1.87, 1.81], ["Si", 1.86, -2.12, 1.78], ["Si", -2.11, 1.86, 1.81], ["Si", -2.09, -2.11, 1.79], ["Si", 1.81, -0.14, 3.09], ["Si", -2.01, -0.14, 3.11], ["Ge", 3.72, -0.12, -0.99], ["Ge", -0.08, 3.82, -1.12], ["Ge", -3.97, -0.12, -1.01], ["Si", 3.78, 1.83, 0.4], ["Ge", -0.06, -4.17, -1.07], ["Si", 3.79, -2.08, 0.39]], "-1": [["Si", 1.57, -0.65, -2.19], ["Si", -0.39, -2.63, 0.84], ["Si", -2.11, -0.61, -1.94], ["Si", -0.36, 2.44, 1.58], ["Si", 1.67, 1.35, 2.19], ["Ge", -0.33, 3.21, -0.72], ["Si", -2.35, 1.24, 2.11], ["Ge", 3.49, -0.64, -0.67], ["Si", 1.56, -2.64, 2.14], ["Si", 3.52, 1.31, 0.73], ["Si", 1.6, -0.66, 3.44], ["Si", 1.64, 1.29, -3.47], ["Si", -2.31, -2.66, 2.15], ["Si", 1.61, 3.21, -2.11], ["Si", -2.3, -0.7, 3.45], ["Si", -2.3, 1.25, -3.37]]}}}, "notes": {"on all the methods": ["Charges from +1 to −3 were calculated, in a supercell of 48 atoms whose images lie 10.3 Å apart. There, at one mean-value k-point, away from Γ, VASP relaxed 64 defect structures with PBEsol, and then, with r²SCAN, the best at each charge that the defect held. A relaxation stops, often at its first step in the second functional, once it is predicted to gain under 4 meV more in the first or 8 meV in the second (16 after its first step), and that gain is counted. One that runs out of steps may have up to 50 meV left. The size correction (after Kumagai and Oba) uses a static permittivity of 12.4. Of the structures in PBEsol, 36 began from random distortions, at charges of +1, 0 and −1. Where PBEsol left other forms near the best there, the lowest few were relaxed in r²SCAN too. Last, four in PBEsol began from the best structure of a nearby charge. That stage found no clearly lower state that is counted. Since the first supercell's size can decide between close structures, five more of them, at charges of +1, 0 and −1, were relaxed in r²SCAN in a larger one too. No clearly lower state came of that. Its best at −3 was so far from stable in PBEsol that it was taken no further.", "The 4f electrons of Gd are held in the core, so any band edge, level or trapping that they would bring is left out.", "Only the nearest neighbours are listed, so longer bonds may be left out.", "Every value leaves out spin–orbit coupling, which in r²SCAN narrows the host's gap by 0.04 eV (7%).", "The host was relaxed with its symmetry kept. On a coarser k-mesh that both codes took, VASP's gap with the supercell's PAW files differs from our DFT code's in HSE06 by +0.010 eV (+1.1%), and in DD-RSH-CAM by +0.031 eV (+3.5%).", "DD-RSH-CAM's share of exact exchange comes from the electronic permittivity in r²SCAN, and wasn't made self-consistent. Fitted to the screening in the random-phase approximation on r²SCAN's bands, its inverse range is 1.23 Å⁻¹.", "The search can still miss a lower structure. In 91 settled defects of a random sample, twelve further random starting structures at each charge that they held lowered the least energy at some Fermi level by over 0.1 eV in 11, in r²SCAN's first supercell. The median of those falls was 0.4 eV (17% of the gap), and the largest 1.9 eV. Counting unstable charges too, 27 of 424 states fell by over 0.1 eV. This record's values include no such further random structures.", "To scale any error here, 0.1 eV is 11% of this crystal's gap in HSE06. The tests and other runs of ours that the methods' notes cite mostly used earlier builds of the programs."], "on r²SCAN": ["Aligned by the mean electrostatic potential, HSE06's valence-band top lies 0.23 eV below r²SCAN's, and its conduction-band bottom 0.12 eV above r²SCAN's, whose gap is 0.57 eV with the supercell's settings. Unless it is said below, a deep level stays put while those edges move, so its depth changes by that edge's shift.", "With r²SCAN, VASP also relaxed the states that are stable or nearly so in a larger supercell, of 96 atoms whose images lie 13.5 Å apart, and corrected them likewise. That changed their energies by +0.39 eV at +1, +0.24 eV at 0 and +0.25 eV at −1. In that cell they and the perfect crystal were last relaxed with four k-points in place of one, which by itself changed their energies by up to 0.02 eV, except that a state with a trapped or a widely spread carrier kept one, and takes that change from a state without it. The results include those changes, while the structures and the relaxation that follows a capture are the first cell's. Any other charge takes the change of the nearest one that was repeated. Counting from the valence-band top, the first cell alone gave (+1/−1) at 0.44 eV. A still larger cell might move the formation energy by up to as much again, either way.", "The level (+1/−1) takes more than one electron at once, but there the charge 0 lies 0.09 eV higher, so near that a negative U isn't shown.", "At a charge of −1, it has 5 Si at 2.77 to 3.07 Å and 1 Ge at 3.31 Å, where Ge had 4 Si at 2.39 Å, and lies 1.0 Å off the site, and one Si atom has moved 1.4 Å away from the defect's site. At a charge of +1, it has 5 Si at 2.70 to 3.22 Å, where Ge had 4 Si at 2.39 Å, and lies 1.0 Å off the site, and one Si atom has moved 0.9 Å away from the defect's site.", "The following capture's numbers are only for information, and aren't settled, since a carrier has a wide orbital, which so small a cell confines. At a charge of 0 the defect can capture an electron from the conduction-band bottom, which frees 0.65 eV. The atoms then move, by 2.8 amu^½ Å in mass-weighted distance. Any error in HSE06's gap passes into these energies. This capture is at the level (0/−1), 0.28 eV above the valence-band top and 0.65 eV below the conduction-band bottom. That isn't among the levels above, since the state at a charge of 0 misses being stable by 0.09 eV where it comes nearest. In that state, with one unpaired electron and 41% of the atoms' spin on one Si and one Gd, it has 5 Si at 2.76 to 3.09 Å, where Ge had 4 Si at 2.39 Å, and lies 1.0 Å off the site, and one Si atom has moved 1.2 Å away from the defect's site.", "The supercell's shape and volume were held, and the strain around this Gd reaches its images, so the formation energies may be too high or too low.", "The formation energies count from the elements at 0 K, and not from a real growth, since a compound that limits that is held out so that predictions can be checked on it. So they don't tell how readily the defect forms, and may be below zero."], "on HSE06": ["Our DFT code then relaxed the perfect cell and four of the defect's structures in HSE06, on the same lattice. The perfect cell's atoms hardly moved. The valence-band top and the gap of 0.91 eV are HSE06's by our DFT code for the crystal's own cell, whose atoms were relaxed likewise, but on a k-mesh and with its symmetry kept. That narrowed the gap by 0.01 eV.", "A carrier is widely spread in the hybrid. In so small a cell such a hole's exchange with itself and the size correction tend to make its level too deep, and it may really be shallow.", "At each structure's end our DFT code searched for a lower electronic state, with the net spin free. The atoms were held in that search, so it can miss a state that is lower only once they have moved. For the states that count it found none more than 0.03 eV lower.", "With r²SCAN, VASP also relaxed the states that are stable or nearly so in a larger supercell, of 96 atoms whose images lie 13.5 Å apart, and corrected them likewise. That changed their energies by +0.39 eV at +1, +0.24 eV at 0 and +0.25 eV at −1. In that cell they and the perfect crystal were last relaxed with four k-points in place of one, which by itself changed their energies by up to 0.02 eV, except that a state with a trapped or a widely spread carrier kept one, and takes that change from a state without it. HSE06 wasn't run in that cell, and its energies at those charges are given the same changes. Any other charge takes the change of the nearest one that was repeated.", "As the Fermi level rises through the gap, the defect's charge goes from +1 to 0, then −1. (+1/0) lies 0.15 eV above the valence-band top and 0.76 eV below the conduction-band bottom. (0/−1) lies 0.43 eV above the valence-band top and 0.49 eV below the conduction-band bottom.", "Counting from the valence-band top, the study from r²SCAN's energies, in HSE06's gap of 0.92 eV on r²SCAN's structure, has (+1/−1) at 0.37 eV.", "At a charge of −1, it has 5 Si at 2.77 to 3.08 Å and 1 Ge at 3.30 Å, where Ge had 4 Si at 2.39 Å, and lies 1.0 Å off the site, and one Si atom has moved 1.4 Å away from the defect's site. At a charge of 0, with one unpaired electron, it has 5 Si at 2.75 to 3.11 Å, where Ge had 4 Si at 2.39 Å, and lies 0.9 Å off the site, and one Si atom has moved 1.2 Å away from the defect's site. At a charge of +1, it has 5 Si at 2.71 to 3.25 Å, where Ge had 4 Si at 2.39 Å, and lies 1.0 Å off the site, and one Si atom has moved 0.9 Å away from the defect's site.", "The defect's own relaxation in HSE06 gained 0.01 eV at +1, 0.01 eV at 0, 0.01 eV at −1 and 0.01 eV at −2. At a charge of 0 a carrier has a wide orbital, which in so small a cell gains up to 0.13 eV too much by exchange with itself, so it may be bound that much less.", "The following capture's numbers are only for information, and aren't settled, since a carrier has a wide orbital, which so small a cell confines. At a charge of 0 the defect can capture an electron from the conduction-band bottom, which frees 0.49 eV. The atoms then move, by 2.9 amu^½ Å in mass-weighted distance, and give 0.14 eV to phonons, so the emission peaks at 0.34 eV. By the forces that set off that motion, the phonons' mean energy is 26 meV, and so the Huang–Rhys factor is 5.5. That makes the band 0.14 eV wide at half its height in the cold, and 0.21 eV at 300 K. The two states' parabolas cross 0.21 eV up, which is the classical barrier to capture without light. Any error in HSE06's gap passes into these energies."], "on DD-RSH-CAM": ["Our DFT code then relaxed the perfect cell and four of the defect's structures in DD-RSH-CAM, on the same lattice. The perfect cell's atoms hardly moved. The valence-band top and the gap of 0.86 eV are DD-RSH-CAM's by our DFT code for the crystal's own cell, whose atoms were relaxed likewise, but on a k-mesh and with its symmetry kept. That narrowed the gap by 0.03 eV. DD-RSH-CAM's share of exact exchange falls from 100% at short range to 8% at long range, which is the inverse of the crystal's electronic permittivity, and is half way between at 0.4 Å.", "A carrier is widely spread in the hybrid. In so small a cell such a hole's exchange with itself and the size correction tend to make its level too deep, and it may really be shallow.", "At each structure's end our DFT code searched for a lower electronic state, with the net spin free. The atoms were held in that search, so it can miss a state that is lower only once they have moved. For the states that count it found none more than 0.03 eV lower.", "With r²SCAN, VASP also relaxed the states that are stable or nearly so in a larger supercell, of 96 atoms whose images lie 13.5 Å apart, and corrected them likewise. That changed their energies by +0.39 eV at +1, +0.24 eV at 0 and +0.25 eV at −1. In that cell they and the perfect crystal were last relaxed with four k-points in place of one, which by itself changed their energies by up to 0.02 eV, except that a state with a trapped or a widely spread carrier kept one, and takes that change from a state without it. DD-RSH-CAM wasn't run in that cell, and its energies at those charges are given the same changes. Any other charge takes the change of the nearest one that was repeated.", "As the Fermi level rises through the gap, the defect's charge goes from +1 to 0, then −1. (+1/0) lies 0.15 eV above the valence-band top and 0.72 eV below the conduction-band bottom. (0/−1) lies 0.39 eV above the valence-band top and 0.47 eV below the conduction-band bottom.", "Counting from the valence-band top, the study from r²SCAN's energies, in HSE06's gap of 0.9 eV, has (+1/−1) at 0.37 eV. That puts (+1/−1) 0.55 eV below HSE06's conduction-band bottom.", "At a charge of −1, it has 6 Si at 2.77 to 3.39 Å and 1 Ge at 3.30 Å, where Ge had 4 Si at 2.39 Å, and lies 1.0 Å off the site, and one Si atom has moved 1.4 Å away from the defect's site. At a charge of 0, with one unpaired electron, it has 5 Si at 2.76 to 3.09 Å, where Ge had 4 Si at 2.39 Å, and lies 1.0 Å off the site, and one Si atom has moved 1.2 Å away from the defect's site. At a charge of +1, it has 5 Si at 2.72 to 3.24 Å, where Ge had 4 Si at 2.39 Å, and lies 1.0 Å off the site, and one Si atom has moved 0.9 Å away from the defect's site.", "The defect's own relaxation in DD-RSH-CAM gained 0.01 eV at +1, 0.01 eV at 0, 0.01 eV at −1 and 0.01 eV at −2. At a charge of 0 a carrier has a wide orbital, which in so small a cell gains up to 0.16 eV too much by exchange with itself, so it may be bound that much less.", "The following capture's numbers are only for information, and aren't settled, since a carrier has a wide orbital, which so small a cell confines. At a charge of 0 the defect can capture an electron from the conduction-band bottom, which frees 0.47 eV. The atoms then move, by 3.0 amu^½ Å in mass-weighted distance, and give 0.15 eV to phonons, so the emission peaks at 0.32 eV. By the forces that set off that motion, the phonons' mean energy is 25 meV, and so the Huang–Rhys factor is 5.8. That makes the band 0.14 eV wide at half its height in the cold, and 0.21 eV at 300 K. The two states' parabolas cross 0.18 eV up, which is the classical barrier to capture without light. Any error in DD-RSH-CAM's gap passes into these energies."]}, "run_times": ["HSE06 single point, with a search for lower states, in our DFT code, 2 runs (48 atoms): 125 to 228 s each on 8 vCPUs (AMD EPYC, Intel Xeon).", "HSE06 relaxation, with a search for lower states, in our DFT code, 5 runs (48 atoms): 68 to 798 s each on 8 vCPUs (AMD EPYC, Intel Xeon).", "HSE06 band edges of the host in our DFT code, 2 runs (4 atoms): 8 to 23 s each on 16 vCPUs (AMD EPYC, Intel Xeon).", "HSE06 relaxation of the host's own cell in our DFT code (4 atoms): 11 s on 8 vCPUs (Intel Xeon).", "DD-RSH-CAM single point, with a search for lower states, in our DFT code, 2 runs (48 atoms): 88 to 133 s each on 8 vCPUs (AMD EPYC).", "DD-RSH-CAM relaxation, with a search for lower states, in our DFT code, 5 runs (48 atoms): 107 to 638 s each on 8 vCPUs (AMD EPYC, Intel Xeon).", "DD-RSH-CAM band edges of the host in our DFT code, 2 runs (4 atoms): 10 to 13 s each on 16 vCPUs (AMD EPYC).", "DD-RSH-CAM relaxation of the host's own cell in our DFT code (4 atoms): 11 s on 8 vCPUs (AMD EPYC).", "HSE06 single point of a reference in our DFT code, 2 runs (2 atoms): 19 to 37 s each on 8 vCPUs (AMD EPYC).", "r²SCAN single point, with a search for lower states, in our DFT code, 3 runs (48 atoms): 33 to 90 s each on 8 vCPUs (AMD EPYC, Intel Xeon).", "r²SCAN single point of a reference in our DFT code, 2 runs (2 atoms): 3 to 4 s each on 8 vCPUs (AMD EPYC)."]}